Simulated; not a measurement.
{"formula": "HfV2", "space_group": "Fd-3m", "property": "relaxed structure and ground state", "method": {"name": "revPBE+D3", "program": "dft", "in_general": "The crystal is relaxed with density functional theory in a plane-wave PAW code, using revPBE+D3, with spin. That is revPBE, a GGA functional, with the D3(BJ) correction for dispersion forces. DFT starts from a learned potential's guess (PET-MAD or PET-OMat) where that lies near the starting structure, and from the starting structure too where the guess goes far. A few collinear magnetic orders are tried wherever a moment survives, and the relaxation keeps the starting symmetry unless such an order lowers it. All this is at 0 K, for perfectly ordered crystals, without zero-point energy, spin–orbit coupling or a Hubbard U."}, "structure": {"origin_choice": 2, "cell": {"a": 7.178}, "sites": [["Hf", "8a", 0.125, 0.125, 0.125], ["V", "16d", 0.5, 0.5, 0.5]], "relaxed_in": "revPBE+D3", "starting_structure": "a measured one from the Crystallography Open Database", "before_relaxation": {"space_group": "Fd-3m", "origin_choice": 2, "cell": {"a": 7.387}, "sites": [["Hf", "8a", 0.125, 0.125, 0.125], ["V", "16d", 0.5, 0.5, 0.5]]}}, "values": {"volume_Å3_per_atom": 15.41, "density_g_per_cm3": 10.07, "formation_energy_eV_per_atom": 0.096, "band_gap_eV": 0.0, "magnetic_order": "none"}, "measured": ["Measured at an unlisted temperature: a = 7.387 Å (Rapp and Benediktsson, Physics Letters A 74, 449, 1979; COD 1538991). The relaxed volume is 8.2% smaller."], "notes_on_the_results": {"notes": ["Relaxed HfV₂: space group Fd-3m, 6 atoms in the primitive cell, 15.41 Å³ per atom, 10.07 g/cm³", "Neighbours: Hf has 12 V at 2.98 Å and 4 Hf at 3.11 Å. V has 6 V at 2.54 Å and 6 Hf at 2.98 Å [icosahedron].", "Formation energy: 0.096 eV per atom, from hcp Hf (space group P6_3/mmc) and bcc V (space group Im-3m).", "Magnetism: no moments. No lower state came from starting with parallel or opposed spins.", "Band gap (revPBE+D3): none, so it is a metal. The density of states at the Fermi level, averaged over about 0.1 eV, is 2.10 per eV per atom."]}, "run_times": {"this_calculation": ["revPBE+D3 single point, 12 runs: from 3 s (6 atoms, 8×8×8 k-mesh, light settings) to 2.5 min (12 atoms, 216 k-points, spin-polarised, light settings) on 4 vCPUs, summing to 6.8 min.", "revPBE+D3 relaxation (6 atoms, 7×7×7 k-mesh, 5 steps): 20 s on 4 vCPUs (Intel Xeon).", "revPBE+D3 single point with band energies (6 atoms, 8×8×8 k-mesh, bands at 96 k-points): 7 s on 4 vCPUs (Intel Xeon).", "s-dftd3, D3 dispersion energies at several volumes (6 atoms): 1 s on 4 vCPUs (AMD EPYC).", "Together these used 29 vCPU-minutes."]}}